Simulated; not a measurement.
{"fragment": "CH3C(CH)O", "formula": "C3H4O", "face": "Pt(111)", "about": "Part of a network of reactions for the thermal atomic layer deposition of Pt on itself. The slab was cut from the crystal at rev-vdW-DF2's lattice (a = 3.954 Å), and is 6.8 Å thick, with its lowest 50% of atoms held. In rev-vdW-DF2's tests of this slab with Cl, CO and an adatom, a finer k-mesh than the energies' moved an energy of adsorption by up to 0.02 eV (1.5%), a wider cell (where the site was the same) by 0.03 eV (1.7%), and more held layers by 0.04 eV (2.7%), where the percentages are of those energies' mean size.", "method": "Plane-wave PAW DFT. rev-vdW-DF2 made the structures and vibrations, from starts that learned potentials proposed, and r²SCAN+rVV10, optB88-vdW and RPBE are single points on those structures. optB88-vdW is close kin to rev-vdW-DF2, so their agreement shows little, and RPBE has no dispersion, so it binds large fragments too weakly. A star marks what is adsorbed. Each fragment is alone in its cell on a clean face, where a film that grows is crowded and rough. Energies are electronic, with no zero-point energy unless they say so. The slab is Pt76, with its lowest 38 atoms held, in a cell of 1.29 nm² by 25 Å, with a dipole correction. Its k-mesh is 2×2 shifted for structures and 3×3 shifted for energies, which are extrapolated from a Gaussian smearing of 0.2 eV. Each energy had a search for lower electronic states. rev-vdW-DF2's also tested for a magnet, and the other methods have spin only where it found one. Free molecules and solids were relaxed in rev-vdW-DF2 too, in cells and meshes of their own, and each method has one cutoff for them and the slab. Atoms count as bonded within 1.22 times the sum of their covalent radii plus 0.1 Å, and hollows of different stacking aren't told apart. Wavenumbers are with the slab held still, so by the reduced mass the stretch of a bond to one of its atoms is too low, by up to about half where that atom is much the lighter.", "search": "The learned potential PET-MAD relaxed 112 starts, which were made by docking it at random sites. It then tried 64 changes to the lowest. Another learned potential relaxed 144 more starts. DFT relaxed 4 of the proposed structures.", "known_errors": ["Against 9 binding energies of H, O and small molecules on Ru, Rh and Ir, derived from measurements, the mean absolute error was 0.33 eV (29% of the mean size) in rev-vdW-DF2, 0.49 (43%) in r²SCAN+rVV10, 0.33 (29%) in optB88-vdW and 0.29 (25%) in RPBE. In rev-vdW-DF2, all of them were too strong. RPBE's error is mostly that of NH₃ and two alkanes, which it binds too weakly or not at all. In rev-vdW-DF2, 7 differences between them of over 0.2 eV (0.61 on average) were 25% off, and 100% had the right sign. So rev-vdW-DF2 missed our pass mark (0.2 eV and 25%, with differences under 50% off and 85% right in sign). Trends between faces are barely tested. No measured case had a halogen, a precursor or a large ligand, or was on Mo or a compound.", "A random 75 early fragments were searched again, about three times as hard and from another seed. In rev-vdW-DF2 that found a state over 0.1 eV lower (3% of a mean formation energy) in 6 of them, by at most 0.8 eV. The larger ones among them had had about 50 to 65 starts on PET-MAD, where later ones have 112."], "formation_energy_eV": {"reaction": "3 CH4(g) + H2O(g) → CH3C(CH)O* + 5 H2(g)", "rev-vdW-DF2": 2.7, "r²SCAN+rVV10": 2.85, "optB88-vdW": 2.68, "RPBE": 3.98, "range": "1.30 eV, 43% of their mean size (0.17 eV without RPBE)", "signs": "agree"}, "in_rev-vdW-DF2": {"bonded": "C to 2 Pt; O to 1 Pt", "bonds_to_the_slab_Å": {"C1–Pt(s)": [2.07, 2.07], "O8–Pt(s)": [2.1]}, "own_bonds_Å": {"C1–H2": 1.1, "C1–C3": 1.45, "C3–C4": 1.5, "C4–H5": 1.1, "C4–H6": 1.09, "C4–H7": 1.1, "C3–O8": 1.26}, "bader_charge_e": -0.17, "bader_charges_e": {"C1": -0.17, "H2": 0.05, "C3": 0.81, "C4": 0.01, "H5": 0.05, "H6": 0.05, "H7": 0.05, "O8": -1.02}, "work_function_eV": {"clean": 5.95, "with_it": 5.11}, "d_band_centre_of_the_bonded_atoms_when_clean_eV": -2.18, "largest_move_of_a_slab_atom_Å": 0.14, "wavenumbers_cm-1": "23 100 130 176 251 298 348 557 579 654 841 890 958 990 1146 1259 1336 1401 1414 1483 2948 2982 3006 3063", "poses_and_their_eV_above_it_on_the_structures_mesh": [["C to 2 Pt; O to 1 Pt", 0.0], ["C to 2 Pt; O to 1 Pt", 0.02], ["C to 2 Pt; C to 1 Pt; O to 1 Pt", 0.6]], "structure_Å": "C1 0.00 0.00 1.66; H2 -0.94 -0.11 2.22; C3 1.15 0.13 2.53; C4 0.96 0.10 4.02; H5 0.44 -0.83 4.30; H6 1.92 0.17 4.54; H7 0.30 0.93 4.32; O8 2.34 0.26 2.11; Pt(s) 0.16 -1.39 0.13; Pt(s) -0.17 1.39 0.13; Pt(s) 2.57 0.30 0.03"}, "run_times": ["a search for a fragment's poses with the learned potential PET-MAD (84 atoms): 659 s on 16 vCPUs (Intel Xeon).", "relaxations with a learned potential, and not DFT (84 atoms): 19 s on one shared H100.", "rev-vdW-DF2 relaxation of a slab, 5 runs (76 to 84 atoms): 85 to 613 s each on 16 vCPUs (AMD EPYC, Intel Xeon).", "rev-vdW-DF2 single point on a slab, with a search for lower electronic states, 3 runs (76 to 84 atoms): 26 to 1,520 s each on 16 vCPUs (AMD EPYC, Intel Xeon).", "r²SCAN+rVV10 single point on a slab, with a search for lower electronic states, 2 runs (76 to 84 atoms): 201 to 731 s each on 16 vCPUs (AMD EPYC, Intel Xeon).", "optB88-vdW single point on a slab, with a search for lower electronic states, 2 runs (76 to 84 atoms): 106 to 127 s each on 16 vCPUs (AMD EPYC, Intel Xeon).", "RPBE single point on a slab, with a search for lower electronic states, 2 runs (76 to 84 atoms): 88 to 92 s each on 16 vCPUs (AMD EPYC, Intel Xeon).", "rev-vdW-DF2 force constants of an adsorbate by finite differences in the DFT code, 2 runs (84 atoms): 661 to 1,926 s each on 16 vCPUs (AMD EPYC, Intel Xeon)."]}